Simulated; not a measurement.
{"material": "amorphous B₀.₈Al₀.₂O₁.₅ on GaN", "family": "amorphous insulators on GaN and silicon carbide", "design": {"channel": "GaN", "host": "B", "guest": "Al", "share": 0.2, "nitrogen": 0}, "what": "one cell of amorphous B₀.₈Al₀.₂O₁.₅", "formula": "Al10B40O75", "method": "Quenched from the melt with the learned potential PET-MAD, which also gave the vibrations, and relaxed with its cell in r²SCAN (our DFT code). The gap with vibrations is from one snapshot, so its difference from the gap at rest is noisy. A gap is at Γ. It passes over one filled level for every 20 anions, and up to as many empty ones that are spread over fewer than ten atoms. The optical permittivity is from r²SCAN in VASP.", "check_against_measurements": {"summary": "Barriers for holes were compared with 18 photoemission values from three groups, mostly of simple oxides on GaN. A change of insulator within one group's values was 0.63 eV off, against 1.03 eV for predicting no change, but among the metal oxides alone it was hardly better than predicting no change. Barriers for electrons failed the same check (1.6 eV off, no better than no change), and oxynitrides, the interface's own dipole and the other properties are unchecked.", "properties": {"barrier for holes": {"bar": "missed, with an error in a change of 0.63 eV, where 0.5 was allowed and predicting no change gives 1.03", "least_change_taken_as_resolved": "0.65 eV"}}, "failed": {"barrier for electrons": "an error in a change of 1.63 eV, against a bar of 0.50 and 1.60 for predicting no change"}}, "known_limit": "Against 12 measured cases on GaN and SiC, ten of this method's conduction edges were within about 0.8 eV, as often high as low. MgO's was about 3 eV too low, and that of an oxide of Al and Ti 1.5 eV too high. So a change in the barrier for electrons between insulators was no better than predicting none.", "caveats": ["By our own rule, a cell is partly crystallised if its cations' strongest Bragg peak is over half a perfect crystal's. Glassy ones have 0.15 to 0.4 of it, and some lie between.", "The hybrid's gaps of these glasses can miss those of real films by about 2 eV either way. Silica's is 9.9 eV against a measured 8.9 (Afanas'ev and Stesmans, 2000), and MgO's barriers on GaN are 2.3 eV for holes and 0.1 for electrons, against a measured 1.2 and 2.8 (Supardan and colleagues, 2019)."], "quench_ps": 13.8, "partly_crystallised": false, "density_g_cm3": 1.966, "optical_permittivity_zz": 2.203, "gap_ev": {"r2scan": 5.875, "hse06": 7.015, "dielectric_dependent_pbe0": 9.85, "dielectric_dependent_pbe0_with_vibrations": 9.291}, "cations": {"Al": {"anions_around": 4.4, "median_bond_angstrom": 1.786}, "B": {"anions_around": 3.0, "median_bond_angstrom": 1.365}}, "largest_force_left_ev_angstrom": 0.388, "structure_from_learned_potential": {"lattice_angstrom": [[11.808, 0.0, 0.0], [0.0, 11.808, 0.0], [0.0, 0.0, 11.808]], "sites_fractional": [["O", 0.5763, 0.4564, 0.9836], ["O", 0.6307, 0.6433, 0.0357], ["B", 0.6403, 0.4961, 0.2603], ["O", 0.4534, 0.7264, 0.6649], ["B", 0.9546, 0.4285, 0.1513], ["O", 0.3872, 0.4715, 0.7879], ["O", 0.7944, 0.6062, 0.5518], ["B", 0.1587, 0.6959, 0.4023], ["Al", 0.1469, 0.8439, 0.5728], ["O", 0.0007, 0.5258, 0.8577], ["O", 0.1163, 0.8188, 0.1215], ["O", 0.6317, 0.9526, 0.8405], ["B", 0.0281, 0.7491, 0.1108], ["Al", 0.887, 0.9113, 0.6452], ["O", 0.6506, 0.2067, 0.5467], ["B", 0.39, 0.0192, 0.0388], ["O", 0.4572, 0.6643, 0.2498], ["B", 0.9241, 0.8215, 0.9357], ["O", 0.6572, 0.0541, 0.3196], ["Al", 0.7925, 0.4655, 0.5763], ["O", 0.7855, 0.7327, 0.3932], ["O", 0.0685, 0.0104, 0.9775], ["O", 0.53, 0.2627, 0.9549], ["B", 0.0424, 0.5862, 0.2569], ["O", 0.3032, 0.0545, 0.7978], ["O", 0.6748, 0.4864, 0.1527], ["Al", 0.0763, 0.1059, 0.5952], ["O", 0.9497, 0.0155, 0.5488], ["O", 0.4827, 0.8889, 0.4102], ["O", 0.3744, 0.4901, 0.4196], ["O", 0.6237, 0.0392, 0.0194], ["B", 0.4867, 0.4596, 0.7332], ["B", 0.3716, 0.9719, 0.8272], ["O", 0.2711, 0.8083, 0.6382], ["O", 0.9896, 0.1867, 0.2131], ["O", 0.9188, 0.118, 0.8952], ["Al", 0.1495, 0.9593, 0.0888], ["B", 0.8881, 0.2402, 0.2171], ["O", 0.7145, 0.719, 0.2069], ["O", 0.8132, 0.4228, 0.7135], ["B", 0.8049, 0.7115, 0.5096], ["O", 0.5015, 0.5297, 0.6346], ["B", 0.5652, 0.0995, 0.1008], ["B", 0.9286, 0.0178, 0.4327], ["O", 0.2892, 0.9779, 0.0424], ["O", 0.3957, 0.8695, 0.7858], ["B", 0.3678, 0.8032, 0.6927], ["O", 0.7891, 0.994, 0.7194], ["B", 0.2782, 0.4291, 0.8028], ["O", 0.8309, 0.8006, 0.5746], ["B", 0.607, 0.3078, 0.5213], ["O", 0.7978, 0.1902, 0.2724], ["B", 0.0175, 0.7622, 0.7574], ["B", 0.2428, 0.0243, 0.4495], ["O", 0.5469, 0.7974, 0.1298], ["O", 0.2217, 0.1924, 0.612], ["O", 0.4516, 0.0809, 0.1144], ["O", 0.6271, 0.1718, 0.1658], ["O", 0.0324, 0.8472, 0.6757], ["O", 0.9106, 0.252, 0.7433], ["O", 0.5029, 0.6387, 0.4821], ["B", 0.8653, 0.3514, 0.7835], ["B", 0.4676, 0.3714, 0.237], ["O", 0.2657, 0.1356, 0.4264], ["O", 0.8297, 0.9823, 0.3885], ["O", 0.9583, 0.7487, 0.0159], ["B", 0.9616, 0.0201, 0.9441], ["B", 0.7165, 0.9937, 0.3998], ["O", 0.2881, 0.9428, 0.3858], ["O", 0.9994, 0.667, 0.1879], ["O", 0.1971, 0.5121, 0.812], ["B", 0.0968, 0.5684, 0.8141], ["B", 0.7318, 0.674, 0.3131], ["O", 0.9809, 0.4692, 0.0466], ["B", 0.9528, 0.4541, 0.9357], ["B", 0.9585, 0.1576, 0.7942], ["B", 0.4813, 0.6408, 0.598], ["O", 0.451, 0.2011, 0.7157], ["O", 0.6655, 0.4121, 0.5118], ["O", 0.4769, 0.3522, 0.1257], ["O", 0.8784, 0.3751, 0.8988], ["B", 0.5726, 0.9919, 0.9293], ["O", 0.1182, 0.6046, 0.341], ["O", 0.3889, 0.8545, 0.24], ["Al", 0.3897, 0.6347, 0.3771], ["B", 0.6984, 0.0253, 0.7759], ["O", 0.0915, 0.7649, 0.4635], ["B", 0.6974, 0.1392, 0.2522], ["B", 0.3858, 0.898, 0.3464], ["O", 0.092, 0.6748, 0.7627], ["O", 0.6444, 0.134, 0.7604], ["O", 0.4943, 0.3262, 0.5046], ["B", 0.5392, 0.9509, 0.4901], ["O", 0.9245, 0.7841, 0.823], ["O", 0.6563, 0.9482, 0.4865], ["O", 0.1254, 0.0413, 0.2072], ["O", 0.0138, 0.0577, 0.3685], ["O", 0.4883, 0.0132, 0.5716], ["O", 0.0412, 0.1022, 0.7363], ["O", 0.2731, 0.7087, 0.4094], ["O", 0.5502, 0.4311, 0.3027], ["B", 0.2533, 0.2216, 0.5023], ["Al", 0.557, 0.2545, 0.8116], ["Al", 0.302, 0.1924, 0.7407], ["O", 0.4511, 0.9958, 0.9289], ["B", 0.5304, 0.3558, 0.0218], ["O", 0.6868, 0.5669, 0.3371], ["O", 0.9004, 0.3943, 0.4963], ["O", 0.5714, 0.3879, 0.7522], ["O", 0.1686, 0.9938, 0.5364], ["O", 0.2665, 0.3312, 0.4701], ["O", 0.0054, 0.4757, 0.244], ["O", 0.8865, 0.9293, 0.9545], ["B", 0.0414, 0.0925, 0.2594], ["Al", 0.5537, 0.1309, 0.6286], ["O", 0.8771, 0.3433, 0.1683], ["O", 0.373, 0.3355, 0.2933], ["Al", 0.5227, 0.4737, 0.4808], ["B", 0.9642, 0.3112, 0.5106], ["B", 0.3376, 0.3809, 0.3942], ["B", 0.6339, 0.7189, 0.1248], ["B", 0.4638, 0.7715, 0.207], ["B", 0.6281, 0.5298, 0.0551], ["O", 0.2591, 0.3168, 0.8077], ["O", 0.0303, 0.2288, 0.5173]]}, "structure_after_r2scan": {"lattice_angstrom": [[11.429, -0.085, 0.025], [-0.085, 11.511, 0.117], [0.025, 0.117, 12.213]], "sites_fractional": [["O", 0.5869, 0.4492, 0.9907], ["O", 0.603, 0.6477, 0.0381], ["B", 0.654, 0.4759, 0.246], ["O", 0.4488, 0.7117, 0.6766], ["B", 0.9421, 0.444, 0.1515], ["O", 0.4154, 0.4512, 0.7783], ["O", 0.7346, 0.602, 0.5348], ["B", 0.1394, 0.6875, 0.4193], ["Al", 0.1353, 0.8355, 0.592], ["O", 0.0764, 0.5251, 0.8912], ["O", 0.0942, 0.8223, 0.1049], ["O", 0.6319, 0.93, 0.8504], ["B", 0.9886, 0.771, 0.1158], ["Al", 0.8727, 0.9039, 0.6313], ["O", 0.6508, 0.1904, 0.5468], ["B", 0.3822, 0.0159, 0.0342], ["O", 0.4367, 0.6765, 0.2627], ["B", 0.9185, 0.8294, 0.9348], ["O", 0.6613, 0.0449, 0.3088], ["Al", 0.8068, 0.4806, 0.5874], ["O", 0.745, 0.7385, 0.3882], ["O", 0.0399, 0.0455, 0.0102], ["O", 0.5323, 0.257, 0.9449], ["B", 0.0033, 0.6097, 0.2631], ["O", 0.2999, 0.0502, 0.7986], ["O", 0.6966, 0.5064, 0.1466], ["Al", 0.0697, 0.1155, 0.5962], ["O", 0.9397, 0.019, 0.5488], ["O", 0.4748, 0.9032, 0.398], ["O", 0.4297, 0.4819, 0.3995], ["O", 0.6259, 0.0154, 0.0219], ["B", 0.5152, 0.4501, 0.7192], ["B", 0.3694, 0.9657, 0.8297], ["O", 0.2641, 0.8019, 0.6525], ["O", 0.0153, 0.2025, 0.2297], ["O", 0.9121, 0.1444, 0.8882], ["Al", 0.1348, 0.9684, 0.0942], ["B", 0.9049, 0.2398, 0.212], ["O", 0.6728, 0.7236, 0.2101], ["O", 0.8396, 0.4778, 0.7237], ["B", 0.7689, 0.7114, 0.4979], ["O", 0.5267, 0.5263, 0.6256], ["B", 0.5684, 0.0842, 0.0958], ["B", 0.9312, 0.0198, 0.4345], ["O", 0.2744, 0.9819, 0.035], ["O", 0.3971, 0.8624, 0.7898], ["B", 0.3656, 0.7939, 0.7018], ["O", 0.7704, 0.9711, 0.7088], ["B", 0.2958, 0.427, 0.7798], ["O", 0.8209, 0.7871, 0.5626], ["B", 0.6284, 0.2984, 0.5137], ["O", 0.8134, 0.1751, 0.2561], ["B", 0.0089, 0.7477, 0.7653], ["B", 0.2339, 0.0144, 0.4671], ["O", 0.5069, 0.802, 0.1233], ["O", 0.2204, 0.1942, 0.6102], ["O", 0.4499, 0.0734, 0.1073], ["O", 0.6365, 0.1587, 0.1531], ["O", 0.0089, 0.8416, 0.689], ["O", 0.9102, 0.2878, 0.7444], ["O", 0.5013, 0.6574, 0.49], ["B", 0.8823, 0.3933, 0.7889], ["B", 0.4939, 0.3327, 0.2283], ["O", 0.2717, 0.1241, 0.4382], ["O", 0.8365, 0.9749, 0.3846], ["O", 0.9006, 0.7933, 0.04], ["B", 0.9565, 0.0429, 0.9358], ["B", 0.7185, 0.9874, 0.3914], ["O", 0.2678, 0.9238, 0.4087], ["O", 0.9574, 0.696, 0.2], ["O", 0.2261, 0.5212, 0.7584], ["B", 0.1247, 0.5654, 0.7971], ["B", 0.6942, 0.6762, 0.3093], ["O", 0.9829, 0.4964, 0.0577], ["B", 0.9839, 0.477, 0.948], ["B", 0.9526, 0.1846, 0.7897], ["B", 0.4851, 0.6397, 0.6003], ["O", 0.4502, 0.2027, 0.7071], ["O", 0.7042, 0.3941, 0.5152], ["O", 0.4761, 0.3306, 0.118], ["O", 0.9009, 0.4116, 0.8988], ["B", 0.5708, 0.9732, 0.9342], ["O", 0.083, 0.6219, 0.3424], ["O", 0.3581, 0.8657, 0.2461], ["Al", 0.3859, 0.6253, 0.3884], ["B", 0.6882, 0.0035, 0.7762], ["O", 0.0794, 0.7602, 0.4842], ["B", 0.7072, 0.1277, 0.2383], ["B", 0.3663, 0.9019, 0.3508], ["O", 0.0807, 0.6592, 0.7377], ["O", 0.6346, 0.1145, 0.7627], ["O", 0.5227, 0.3382, 0.4798], ["B", 0.5333, 0.9509, 0.4838], ["O", 0.9466, 0.7451, 0.8593], ["O", 0.6544, 0.948, 0.4789], ["O", 0.1291, 0.0319, 0.2209], ["O", 0.0235, 0.0668, 0.3806], ["O", 0.4832, 0.0002, 0.5722], ["O", 0.0316, 0.1234, 0.732], ["O", 0.2559, 0.6707, 0.4336], ["O", 0.6008, 0.3741, 0.2712], ["B", 0.2715, 0.2171, 0.5069], ["Al", 0.5597, 0.2477, 0.8068], ["Al", 0.2972, 0.1899, 0.7372], ["O", 0.4465, 0.9877, 0.9297], ["B", 0.5341, 0.3439, 0.0191], ["O", 0.6593, 0.556, 0.3326], ["O", 0.9405, 0.443, 0.5217], ["O", 0.6032, 0.377, 0.7395], ["O", 0.1589, 0.9903, 0.5551], ["O", 0.3154, 0.3216, 0.4795], ["O", 0.9607, 0.4971, 0.2489], ["O", 0.9067, 0.9405, 0.8982], ["B", 0.0554, 0.0982, 0.2727], ["Al", 0.5518, 0.1177, 0.6318], ["O", 0.885, 0.3386, 0.1536], ["O", 0.4122, 0.3018, 0.3036], ["Al", 0.5799, 0.4995, 0.4726], ["B", 0.983, 0.3428, 0.5216], ["B", 0.4107, 0.3562, 0.4082], ["B", 0.5967, 0.7227, 0.1237], ["B", 0.4324, 0.781, 0.2112], ["B", 0.6299, 0.5335, 0.0558], ["O", 0.2567, 0.3177, 0.7985], ["O", 0.0227, 0.2428, 0.5187]]}, "run_times": ["r²SCAN and HSE06 on the channel's crystal in our DFT code (4 atoms): 11 s on 16 vCPUs (Intel Xeon).", "melt, quench and vibrations of the glass with PET-MAD, 6 runs (125 atoms): 2,141 to 2,921 s each on 4 vCPUs (AMD EPYC).", "r²SCAN relaxation of the glass in our DFT code, 6 runs (125 atoms): 354 to 1,582 s each on 16 vCPUs (AMD EPYC, Intel Xeon).", "levels of the glass in our DFT code, once with HSE06 and twice with dielectric-dependent PBE0, 6 runs (125 atoms): 179 to 398 s each on 16 vCPUs (AMD EPYC, Intel Xeon).", "melt and quench of the insulator on the channel with PET-MAD, 10 runs (312 atoms): 1,239 to 1,897 s each on 16 vCPUs (AMD EPYC).", "r²SCAN relaxation of the stack in our DFT code, 10 runs (402 atoms): 391 to 921 s each on 16 vCPUs (AMD EPYC)."]}